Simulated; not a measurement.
{"subject": "Segregation of P in place of Rh to the coincidence interface of RhAl(110) with O-terminated α-quartz SiO2(0001)", "series": ["Guests in place of Rh at the coincidence interface of RhAl(110) with O-terminated α-quartz SiO2(0001), in which the guest changes", "P in place of Rh at the interfaces of RhAl (CsCl type), in which the other material or the faces that meet changes"], "method": "Plane-wave PAW r²SCAN, at a cutoff of 540 eV, with no spin–orbit coupling, zero-point energy or entropy. The periodic cell has 224 sites and one guest for every 1.25 nm² of the interface, 8.4 Å from its images. Its size is fixed, and its second interface, whose atoms are held, is 12.4 Å away across the RhAl. The learned potential PET-MAD proposed forms at the interface from 82 starts. r²SCAN relaxed 1 of those forms, mostly the likeliest to be lowest. The perfect crystal, in a cell of 128 sites, was searched likewise. Throughout, the perfect crystal included, the guest replaces one Rh atom. It may prefer another sort of site, which isn't compared here. A guest beside a vacancy wasn't tried, and a large one may lie lower there. Nor was it tried on the sites of the SiO2 or inside that, where it may lie lower. Relaxations ran to 0.015 eV/Å, looser than the program's default, on 3 k-points with a Gaussian smearing of 0.25 eV. Each energy is a single point on 21 k-points, at a smearing of 0.15 eV, with a search for lower electronic states, extrapolated to no smearing. In those the program solves a few k-points and interpolates to the rest, which isn't its default, and the search's trials take a coarser mesh. The other cells' meshes are about as dense. The other methods are such single points on r²SCAN's lowest structures, scaled to their own volume of RhAl: PBEsol (510 eV, lengths × 0.9977) and RPBE (510 eV, lengths × 1.0142). Neighbours are an element's atoms up to 1.25 times as far as its nearest. A segregation energy is a form's energy less that of the guest's lowest form in the perfect crystal, so a negative one means that the interface binds it. Whether the guest would dissolve or precipitate isn't tested.", "known_errors": "In our tests on 6 cases at interfaces, twice the area moved the lowest segregation energy by 0.04 eV on average (8% of the mean size, and at most 0.11 eV), and the change in the work of separation by 0.07 eV on average (8% of the mean size, and at most 0.18 eV). Harder searches on other potentials found a form over 0.05 eV lower, in the bulk or at the interface, in none of 20 random cases, and on the faces in 4 of 20. None of those tests had a compound wire or SiO2. ", "lab_check": "Too few measurements could be compared to pass or fail our segregation energies at interfaces. Against the only one, a loosely measured enthalpy at Al's interface with Al₂O₃, r²SCAN bound the guest too weakly, by 57% of the measured size.", "clean_interface": {"method": "r²SCAN", "surface_cells_of_wire_and_partner": [10, 6], "angle_between_their_shortest_lattice_vectors_deg": 0.0, "wire_strain_percent": 0, "partner_principal_strains_percent": [0.9, -1.1], "wire_thickness_A": 12.4, "partner_thickness_A": 11.0, "wire_atoms_in_a_full_layer": 20, "wire_atoms_added_at_the_interface": 2, "wires_outer_layers": [{"atoms": 2, "spacing_from_the_partners_first_layer_A": 0.04}, {"atoms": 20, "spacing_from_the_partners_first_layer_A": 2.06}], "pairs_across_the_interface": {"Al-O": {"shortest_A": 1.72, "within_2.24_A": {"pairs_per_nm2": 12.8, "mean_A": 1.83}}, "Al-Si": {"shortest_A": 2.69, "within_2.78_A": {"pairs_per_nm2": 0.8, "mean_A": 2.69}}, "Rh-O": {"shortest_A": 2.26, "within_2.5_A": {"pairs_per_nm2": 2.4, "mean_A": 2.31}}, "Rh-Si": {"shortest_A": 3.27}}, "work_of_separation_J_m2": 5.13, "parted_face": "The faces keep the interface's own arrangement or number of atoms, so they aren't both perfect.", "work_of_adhesion_against_a_perfect_face_J_m2": 4.9, "work_of_parting_one_layer_within_the_wire_J_m2": 3.95, "bonds_that_the_partners_bare_face_formed_A": {"O-O": [1.37, 1.61, 1.61, 1.61, 1.62]}, "partner": "Every layer of it has distorted, by 0.22 to 1.19 Å.", "found_by": "learned potentials' searches over translations and the number of the wire's formula units, with the lowest forms relaxed in r²SCAN. The orientation and termination were chosen, and the interface was kept sharp.", "antisites": "The clean interface already has Rh on a site of the crystal's Al (1.0 Å from the plane). Sites here are named by their atoms in the clean cell. So a guest or vacancy in such an atom's place is really on the other sublattice, and its binding includes that antisite's removal, while the other element in its place restores the crystal's order."}, "in_the_perfect_crystal": [{"form": "in place of Rh", "r²SCAN": {"site_without_the_guest": {"neighbours": "8 Al at a mean 2.58 Å and 6 Rh at a mean 2.98 Å", "Voronoi_volume_A3": 13.2}, "guest_to_neighbours_A": {"Al": [2.53, 2.57, 2.57, 2.58, 2.61, 2.62, 2.63, 2.66], "Rh": [2.89, 2.91, 2.92, 3.08, 3.08, 3.11]}, "guest_Voronoi_volume_A3": 13.5, "largest_move_of_the_host_A": 0.07, "guest_Bader_charge_e": -1.58}}], "at_the_interface": [{"form": "in place of Rh, 1.0 Å from the plane (the roomiest site)", "such_places_per_nm2": 0.8, "r²SCAN": {"site_without_the_guest": {"neighbours": "6 Rh at a mean 2.67 Å, 5 Al at a mean 2.96 Å and 4 O at a mean 3.39 Å", "Voronoi_volume_A3": 17.1}, "guest_to_neighbours_A": {"Rh": [2.39, 2.4, 2.43, 2.43, 2.58, 2.82], "Al": [2.79, 2.92, 3.05, 3.23, 3.27]}, "guest_Voronoi_volume_A3": 16.0, "largest_move_of_the_host_A": 0.24, "guest_Bader_charge_e": -0.27, "segregation_energy_eV": -6.4}}], "lowest_form": {"segregation_energy_eV": {"r²SCAN": -6.4, "PBEsol": -6.03, "RPBE": -5.59}, "agreement": "The methods agree on the sign. In r²SCAN, PBEsol and RPBE the interface binds the guest. They span 0.81 eV, or 13% of the largest."}, "cohesion": {"method": "The cell is parted between its two materials by 13 Å of vacuum, with a dipole correction, and relaxed. The change in the work of separation is the guest's energy on the faces less that in its lowest form at the interface (Rice and Wang's measure), so a positive one strengthens it and a negative one embrittles it. This is ideal brittle parting, with no plasticity, and it matters only as far as the guest gathers there. r²SCAN relaxed 3 of the potential's forms on the faces. The two materials stay joined at the cell's second interface.", "lab_check": "This sort missed its lab check, of the sign of a guest's effect on adhesion. With the guest in the lowest form that counted on either face, r²SCAN (in some cases r²SCAN+rVV10) had the right sign in 12 of 13 cases where it lowers a measured adhesion, and in 6 of 11 where it raises one (3 of 11 before we found values on oxides' faces unsound, and stopped counting them). With the guest kept on the wire's face those were 9 of 13 and 9 of 11. Most of the measurements are loose, and a bare face can be far more reactive than a real one.", "doubts": ["The bare oxygen-rich face is far more reactive than a real one, and the lowest way of pairing its oxygens wasn't searched for.", "Some of these results are doubtful; see the notes after them."], "with_the_guest_on_the_face_of_the_wire": {"form": "in the outermost plane of the face of RhAl, with one Rh site left empty 2.4 Å away", "r²SCAN": {"site_without_the_guest": {"neighbours": "6 Al at a mean 2.53 Å and 5 Rh at a mean 2.92 Å", "Voronoi_volume_A3": 15.6}, "guest_off_that_site_A": 2.37, "guest_to_neighbours_A": {"Rh": [2.31, 2.36], "Al": [2.35, 2.52]}, "largest_move_of_the_host_A": 1.09, "guest_Bader_charge_e": -1.05, "change_in_work_function_eV": 0.27, "segregation_energy_eV": -4.56}, "change_in_work_of_separation_eV_per_guest": {"r²SCAN": 1.84, "PBEsol": 1.71, "RPBE": 1.53}, "at_this_coverage": {"r²SCAN": {"J_m2": 0.23, "percent_of_the_clean_work": 4.6}}, "agreement": "The methods agree on the sign. In r²SCAN, PBEsol and RPBE it raises the work of this parting, which may not be the easiest. They span 0.31 eV, or 17% of the largest.", "on_another_form": "In PBEsol the change is that of another of r²SCAN's forms there, which lies lower in that method."}, "with_the_guest_on_the_face_of_the_other_material": "No value is given. That parting may be the easier one.", "notes_on_the_results": {"doubts": ["A form on the faces that relaxed about 1.4 eV lower isn't counted, since in it the guest and another defect lie apart.", "In r²SCAN, PBEsol and RPBE, on the faces, the cell without the guest is magnetic, and the guest can change its moments.", "The clean RhAl parts more easily within itself, so this isn't where the joint would break, and its own atoms may also gain by staying on the other face.", "So its faces are metastable, and the value of a guest that disturbs them is unsure by up to about 2.0 eV."]}}, "structure": {"about": "The lowest form at the interface, relaxed in r²SCAN, in Å, from the guest outwards. The interface is normal to z.", "cell": [[0.0, 8.425, 0.0], [-14.893, 0.0, 0.0], [0.569, 0.2, 23.412]], "atoms": "P 0.00 0.00 0.00; Rh -1.32 1.99 -0.09; Rh -1.15 -2.10 -0.04; Rh -1.26 -0.12 -2.07; Rh 1.53 1.89 -0.07; Rh 1.66 -0.15 -1.98; Al -2.77 -0.09 0.27; Rh 1.66 -2.28 0.07; Al 0.19 2.04 -2.08; Al 0.24 -2.26 -2.04; Al 3.21 -0.14 0.32; Al -0.29 -2.41 2.20; O -2.57 0.05 2.11; O 1.27 -1.80 2.58; O 2.97 0.11 2.03; Al -2.44 1.89 2.21; O -1.09 2.00 3.26; Al -2.80 2.02 -2.01; Al 0.14 4.01 0.40; Al -2.81 -2.20 -1.95; Si 2.41 -0.82 3.19; Al 0.20 -0.11 -4.09; Al 3.15 1.98 -1.97; Al 3.17 -2.22 -1.94; O -1.50 -1.98 3.58; Si -3.00 -1.18 3.10; Rh -4.27 1.96 -0.03; Rh -4.26 -0.10 -1.99; O 1.73 0.01 4.40; Rh -4.20 -2.18 0.13; Rh -1.31 2.01 -4.12; Rh -1.31 4.14 -2.01; Si -0.13 3.21 3.57; O 0.05 4.23 2.29; Rh 1.69 4.10 -1.96; Rh -1.31 -2.21 -4.12; Rh 1.69 2.00 -4.10; Rh 1.70 -2.22 -4.09; Al -2.81 -0.10 -4.09; Rh 4.60 1.92 -0.02; Al -2.72 4.18 0.43; O 1.27 2.62 4.09; Rh 4.66 -0.09 -1.99; O -3.96 -2.18 2.37; Al 3.12 4.08 0.33; Al 3.18 -0.11 -4.05; O 3.71 3.13 1.74; Rh 4.65 -2.24 -0.03; O -3.07 3.73 2.23; Si 1.32 1.37 5.13; O 3.63 -1.70 3.80; O -3.43 -0.42 4.47; O -3.94 1.97 3.54; Al -5.71 -0.08 0.48; Al 0.18 4.11 -4.06; O -0.13 1.18 5.81; Si -1.28 -2.79 5.08; Al 6.13 -0.05 0.27; Rh -4.28 2.02 -4.09; Rh -4.27 4.15 -1.96; Rh -4.28 -2.19 -4.09; Rh -1.30 -0.09 -6.18; O -0.15 -2.08 5.97; O -0.77 4.17 4.72; Si -3.85 1.07 4.95; Rh 1.69 -0.11 -6.17; Al -5.73 -2.18 -1.91; Al -2.79 4.12 -4.06; Si -4.54 3.45 2.97; Al -5.78 2.02 -1.99; O -6.09 0.09 2.21; Rh 4.66 4.10 -1.97; Rh 4.66 2.01 -4.08; Al 0.20 2.00 -6.24; Al 3.18 4.11 -4.03; Rh 4.66 -2.20 -4.08; Al 0.18 -2.22 -6.20; Si 4.87 3.44 2.87; O -5.57 3.29 1.75; O -2.74 1.71 5.92; Al 6.15 2.01 -1.95; O 2.29 -3.06 5.59; Si 3.73 -2.91 4.87; Al 6.14 -2.20 -1.99; O 6.55 -1.06 1.70; O 5.60 2.12 3.48; O 2.38 1.74 6.27; O -2.72 -2.83 5.74; Al -5.76 -0.09 -4.05; Si -1.36 1.56 6.77; Al -2.79 2.00 -6.24; Al -5.78 4.20 0.23; Al -2.78 -2.20 -6.22; O 4.15 4.16 4.12; Al 3.18 1.99 -6.21; Si 1.23 -2.56 6.70; Al 3.18 -2.22 -6.21; Al 6.16 -0.10 -4.03; O 4.79 0.83 5.60; Al 6.19 4.10 0.34; Rh -7.24 -0.10 -1.97; Rh -7.24 1.98 -0.04; Rh -4.28 -0.09 -6.18; Rh -1.30 4.10 -6.18; O 5.99 -4.13 2.08; Rh 1.68 4.10 -6.15; Rh -7.29 -2.25 -0.02; Rh 4.67 -0.11 -6.14; O -5.30 1.06 5.59; Si 6.09 1.22 4.71; O -6.66 -2.15 3.49; O 1.79 -1.28 7.52; Si -7.26 -0.78 2.89; O -5.27 4.16 4.22; Si 3.87 1.44 6.78; O 6.84 -0.07 4.12; O -1.51 0.38 7.86; O 4.84 -2.60 6.00; Al -5.76 4.13 -4.03; O -1.05 2.95 7.54; Si -3.96 -2.45 6.72; O -5.29 -2.25 5.83; Al 0.20 -0.13 -8.28; O -3.66 -1.04 7.45; Si -6.21 -3.03 4.75; Al 6.15 4.11 -4.03; Rh -4.28 4.13 -6.16; Rh -7.25 2.02 -4.08; Rh -7.24 4.14 -1.98; Rh -7.24 -2.19 -4.07; O 0.96 -3.78 7.70; Rh -1.29 1.97 -8.32; Rh -1.31 -2.19 -8.26; Al -5.75 2.01 -6.20; Rh 1.68 2.00 -8.29; Rh 1.67 -2.25 -8.23; Rh 4.67 4.11 -6.14; Al -5.77 -2.20 -6.20; Al -2.77 -0.10 -8.35; Al 3.17 -0.11 -8.26; O 3.81 0.37 7.98; Al 6.15 2.00 -6.20; Si -2.56 -0.61 8.56; Al 6.17 -2.21 -6.17; O 4.45 2.83 7.35; Si 2.78 -0.67 8.64; Si 0.06 3.58 8.53; Al 0.19 4.11 -8.31; Si -6.43 1.65 6.59; O 7.13 1.95 5.73; O -1.82 -1.95 9.03; O 1.03 2.41 9.12; Rh -7.25 -0.08 -6.15; O -4.08 -3.64 7.78; Rh -4.28 2.01 -8.27; Rh -4.27 -2.19 -8.27; Si 6.30 -2.83 6.63; Al -2.78 4.10 -8.27; Rh 4.67 1.98 -8.24; Al 3.18 4.08 -8.23; Rh 4.69 -2.23 -8.24; O -5.92 3.04 7.22; O 7.33 -3.46 5.55; O 6.78 -1.38 7.15; O 1.92 0.06 9.79; Al -5.80 -0.10 -8.29; O -4.06 2.42 8.99; O 3.67 -1.84 9.29; O -6.62 0.61 7.81; Al 6.15 -0.12 -8.25; O -3.24 0.11 9.82; Rh 1.69 -0.30 -10.21; Rh -7.25 4.11 -6.15; Rh -1.19 -0.24 -10.30; Si -4.98 3.60 8.41; Si 1.30 1.42 10.36; O -0.62 -4.12 9.78; Si 5.28 3.48 8.57; Si -1.14 -2.68 10.30; O 6.20 -3.78 7.94; Al 0.23 2.03 -10.57; Al -5.77 4.12 -8.30; Al -2.82 -2.12 -10.41; O 0.05 -1.76 10.88; Al 3.23 -2.22 -10.31; Si -3.64 1.60 10.33; Rh -1.30 4.06 -10.23; Al 6.14 4.11 -8.26; Al -2.70 1.95 -10.60; Rh -4.34 -0.13 -10.24; Rh 1.74 4.04 -10.23; Rh -7.24 2.01 -8.27; Rh -7.25 -2.21 -8.24; O -6.34 -1.72 9.07; Rh 4.65 -0.20 -10.21; Si 7.52 -0.68 8.40; O 4.24 4.07 9.68; O 6.18 2.38 9.29; Si 3.75 -3.00 10.39; O 0.06 1.31 11.40; Al 0.57 -2.34 -11.23; O 6.48 -0.21 9.56; O -2.45 2.33 11.11; Al 3.31 1.85 -11.01; Rh -4.27 4.03 -10.20; Rh 4.59 3.89 -10.21; O 2.35 -3.13 11.19; O 2.31 2.10 11.49; O -5.88 4.19 9.61; O -2.14 -2.92 11.55; Si 6.18 1.16 10.36; Al -5.75 -2.22 -10.48; O 4.77 1.07 11.16; Al -5.83 2.06 -10.53; Al 6.20 2.02 -10.40; Si -6.16 -2.79 10.28; O -4.84 1.39 11.40; O -4.95 -2.32 11.23; Rh -7.38 -0.28 -10.24; Al 5.96 -2.30 -10.94; O 4.80 -2.57 11.61; Rh -7.32 4.08 -10.24; O 7.30 1.45 11.49; O 7.40 -2.95 11.19"}, "run_times": ["relaxations with the learned potential PET-MAD, which propose the guest's sites, 3 runs (128 to 224 atoms): 49 to 1,175 s each on 16 vCPUs (AMD EPYC).", "r²SCAN relaxation, 2 runs (128 atoms): 124 to 962 s each on 8 vCPUs (AMD EPYC, Intel Xeon).", "r²SCAN single point, with a search for lower electronic states, in the DFT code, 4 runs (128 to 224 atoms): 39 to 127 s each on one H200.", "r²SCAN single point, with a search for lower electronic states, in the DFT code (128 atoms): 297 s on 16 vCPUs (Intel Xeon).", "PBEsol stresses of the perfect crystal, for its lattice, in the DFT code (2 atoms): 10 s on 16 vCPUs (AMD EPYC).", "PBEsol single point, with a search for lower electronic states, in the DFT code, 4 runs (128 to 224 atoms): 21 to 79 s each on one H100.", "PBEsol single point, with a search for lower electronic states, in the DFT code, 3 runs (128 to 224 atoms): 21 to 78 s each on one H200.", "RPBE stresses of the perfect crystal, for its lattice, in the DFT code (2 atoms): 8 s on 16 vCPUs (AMD EPYC).", "RPBE single point, with a search for lower electronic states, in the DFT code, 4 runs (128 to 224 atoms): 24 to 95 s each on one H100.", "RPBE single point, with a search for lower electronic states, in the DFT code, 3 runs (128 to 224 atoms): 27 to 73 s each on one H200.", "r²SCAN relaxation, 2 runs (224 atoms): 18 to 46 s each on one H200.", "r²SCAN relaxation, 2 runs (224 atoms): 413 to 998 s each on 16 vCPUs (Intel Xeon).", "r²SCAN relaxation, 8 runs (224 atoms): 20 to 83 s each on one H100.", "r²SCAN single point, with a search for lower electronic states, in the DFT code, 4 runs (224 atoms): 59 to 228 s each on one H100."]}